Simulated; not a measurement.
{"formula": "Sc6Rh5Pt", "space_group": "Cmmm", "property": "orbital make-up of the electronic states", "method": {"name": "r²SCAN, with Löwdin's projections of the states", "program": "our DFT code", "known_error": "In our tests on 61 crystals, our DFT code and VASP agreed within 0.05 eV on a centre and 1 point on a share nine times in ten, but another choice of orbitals often changes a share by 10 to 60% of itself, and typically moves a centre by 0.1 eV, or by 0.3 for an early metal's d and 0.7 for a metal's p."}, "notes": ["Our DFT code projects the states on free atoms' orbitals, made orthogonal by Löwdin's method, and our own script averages over energy, so counts and shares are approximate.", "A shell's centre is the mean energy of the middle 80% of its filled states, over all its element's atoms, and its marks are the means around their 10% and 90% points. Its count includes its share of the bonds, so a formally empty shell has one too.", "Energies are from the Fermi level, and states are counted down to −12 eV, or −17 for Sc 3d. A shell may have gaps between its marks, so its centre is a mean and needn't be a level. Weight in a distant band can pull a mark far out, and the centre too.", "Densities of states are of both spins, and are converged to about 5%, except beside narrow peaks and in dips. Those at the Fermi level are averaged over about 0.1 eV, so beside a steep edge they take in its tail.", "The rest of the states lies in shells that aren't named, such as most elements' outer s, or in no orbital, as between the atoms. Most metals' empty p shells aren't projected on, so their neighbours' counts and shares take in part of that weight.", "The d shell of Sc is wide enough to take in part of the neighbours' states, so its weight in the filled states and at the Fermi level can be too high.", "These states are calculated without spin–orbit coupling, which would split Pt 5d."], "structure": {"cell": {"a": 4.558, "b": 13.669, "c": 6.449}, "sites": [["Sc", "4k", 0, 0, 0.2475], ["Sc", "8n", 0, 0.3322, 0.2492], ["Rh", "2b", 0.5, 0, 0], ["Rh", "4i", 0, 0.1663, 0], ["Rh", "4j", 0, 0.1672, 0.5], ["Pt", "2c", 0.5, 0, 0.5]], "relaxed_in": "r²SCAN", "starting_structure": "a calculated one from the Alexandria database"}, "values": {"filled_shells": {"Sc 3d": {"electrons_per_atom": 1.8, "centre_eV": -2.85, "lower_mark_eV": -4.6, "upper_mark_eV": -0.8}, "Rh 4d": {"electrons_per_atom": 8.4, "centre_eV": -2.97, "lower_mark_eV": -4.2, "upper_mark_eV": -1.8}, "Pt 5d": {"electrons_per_atom": 9.0, "centre_eV": -4.22, "lower_mark_eV": -4.9, "upper_mark_eV": -2.6}}, "states_at_the_fermi_level_per_eV_per_atom": 0.43, "mean_states_per_eV_per_atom_in_ranges_from_the_fermi_level": {"−1.5 to 0 eV": 0.36, "−0.3 to 0 eV": 0.32, "0 to 0.3 eV": 0.56, "0 to 1.5 eV": 0.86}, "shares_at_the_fermi_level_percent": {"Rh 4d": 37, "Sc 3d": 35, "Pt 5d": 5, "the rest": 22}, "states_at_the_fermi_level_per_eV_per_atom_of_its_element": {"Sc 3d": 0.3, "Rh 4d": 0.38, "Pt 5d": 0.27}}, "ground_state": {"method": "r²SCAN", "program": "our DFT code", "energy_above_hull_meV_per_atom": 8, "magnetic_order": "none"}, "notes_on_the_results": {"notes": ["Within 1.5 eV of the Fermi level the density of states, per eV and atom and averaged over about 0.1 eV, is highest (1.52) at the upper end of that range. Within 1.5 eV of the Fermi level it is lowest (0.23) at −0.30 eV."]}, "run_times": {"this_property": ["Our DFT code, r²SCAN single point with density of states (12 atoms, 384 k-points, 2,250-point k-mesh for the density of states): 48 s on 16 vCPUs (AMD EPYC)."]}}